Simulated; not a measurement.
{"formula": "Rh2FeSi", "space_group": "P4/mmm", "property": "orbital make-up of the electronic states", "method": {"name": "r²SCAN, with Löwdin's projections of the states", "program": "our DFT code", "known_error": "In our tests on 61 crystals, our DFT code and VASP agreed within 0.05 eV on a centre and 1 point on a share nine times in ten, but another choice of orbitals often changes a share by 10 to 60% of itself, and typically moves a centre by 0.1 eV, or by 0.3 for an early metal's d and 0.7 for a metal's p."}, "notes": ["Our DFT code projects the states on free atoms' orbitals, made orthogonal by Löwdin's method, and our own script averages over energy, so counts and shares are approximate.", "A shell's centre is the mean energy of the middle 80% of its filled states, over all its element's atoms, and its marks are the means around their 10% and 90% points. Its count includes its share of the bonds, so a formally empty shell has one too.", "Energies are from the Fermi level, and states are counted down to −12 eV, or −17 for Si 3p. A shell may have gaps between its marks, so its centre is a mean and needn't be a level. Weight in a distant band can pull a mark far out, and the centre too.", "Densities of states are of both spins, and are converged to about 5%, except beside narrow peaks and in dips. Those at the Fermi level are averaged over about 0.1 eV, so beside a steep edge they take in its tail.", "The rest of the states lies in shells that aren't named, such as most elements' outer s, or in no orbital, as between the atoms. Most metals' empty p shells aren't projected on, so their neighbours' counts and shares take in part of that weight.", "The remaining notes are on the crystal's structure and ground state.", "r²SCAN puts the magnetic metals Cr, Fe and Co too low in energy beside many of their compounds, so one that has been made can seem unstable, most of all where that element is among its competing phases.", "r²SCAN can give a metal moments that are too large, or that the real one lacks, and can choose the wrong order."], "caution": "The crystal's structure or ground state is in some doubt; see the notes after the results.", "values": {"filled_shells": {"Rh 4d": {"electrons_per_atom": 8.4, "centre_eV": -3.39, "lower_mark_eV": -6.1, "upper_mark_eV": -1.3}, "Fe 3d": {"electrons_per_atom": 6.5, "centre_eV": -3.4, "lower_mark_eV": -5.2, "upper_mark_eV": -0.8}, "Si 3p": {"electrons_per_atom": 2.7, "centre_eV": -5.49, "lower_mark_eV": -9.0, "upper_mark_eV": -1.7}}, "states_at_the_fermi_level_per_eV_per_atom": 0.43, "mean_states_per_eV_per_atom_in_ranges_from_the_fermi_level": {"−1.5 to 0 eV": 0.62, "−0.3 to 0 eV": 0.54, "0 to 0.3 eV": 0.38, "0 to 1.5 eV": 0.68}, "shares_at_the_fermi_level_percent": {"Fe 3d": 49, "Rh 4d": 31, "Si 3p": 8, "the rest": 12}, "states_at_the_fermi_level_per_eV_per_atom_of_its_element": {"Rh 4d": 0.27, "Fe 3d": 0.84, "Si 3p": 0.13}}, "structure": {"cell": {"a": 2.811, "c": 6.559}, "sites": [["Rh", "2g", 0, 0, 0.2793], ["Fe", "1c", 0.5, 0.5, 0], ["Si", "1d", 0.5, 0.5, 0.5]], "relaxed_in": "r²SCAN", "starting_structure": "a calculated one from the Alexandria database"}, "ground_state": {"method": "r²SCAN", "program": "our DFT code", "energy_above_hull_meV_per_atom": 70, "magnetic_order": "ferromagnetic"}, "notes_on_the_results": {"notes": ["Within 1.5 eV of the Fermi level the density of states, per eV and atom and averaged over about 0.1 eV, is highest (1.01) at +0.85 eV. Within 1.5 eV of the Fermi level it is lowest (0.36) at +0.35 eV.", "The remaining notes are on the crystal's structure and ground state.", "Another structure of this formula, one built by analogy with a form of Rh₂FeSn, in space group I4/mmm, lies 19 meV per atom below the crystal."]}, "run_times": {"this_property": ["Our DFT code, r²SCAN single point with density of states (4 atoms, 1,014 k-points, 5,290-point k-mesh for the density of states, spin-polarised): 27 s on 4 vCPUs (AMD EPYC)."]}}